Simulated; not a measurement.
{"formula": "GdAl2", "space_group": "Fd-3m", "property": "plasma frequency and Fermi velocity", "method": {"name": "r²SCAN", "program": "The DFT code and BoltzTraP2 26.3.1", "known_error": "In our tests on 28 metals, its plasma frequencies missed the measured ones by 13% in the median and were mostly too high, most of all in the magnets Fe and FeSn, at 1.7 and 2.6 times the measured."}, "notes": ["BoltzTraP2 interpolated the bands from 72 irreducible k-points. The sums over the Fermi surface are at 300 K, without spin–orbit coupling. The plasma frequency is Drude's, unscreened. All electrons are taken to have one mean free path λ, which isn't calculated. Correlations that make electrons heavier are left out.", "These are the figures of the magnetic order that is given, and can change much with that order.", "The remaining notes are on the crystal's structure and ground state.", "r²SCAN can choose the wrong magnetic order in a metal."], "values": {"plasma_frequency_eV": 3.74, "rms_fermi_velocity_1e5_m_per_s": 5.7, "resistivity_times_mean_free_path_1e-16_ohm_m2": 20.9, "spin_polarisation_of_current_percent": -37}, "structure": {"origin_choice": 2, "cell": {"a": 7.889}, "sites": [["Gd", "8a", 0.125, 0.125, 0.125], ["Al", "16d", 0.5, 0.5, 0.5]], "relaxed_in": "r²SCAN", "starting_structure": "a calculated one from the Materials Project"}, "ground_state": {"method": "r²SCAN", "program": "dft", "energy_above_hull_meV_per_atom": 0, "magnetic_order": "ferromagnetic"}, "notes_on_the_results": {"notes": ["The mean plasma frequency is 2.11 eV for the majority spin and 3.09 eV for the minority spin, which add in squares. In these sums the two spins have 0.15 and 0.18 states per eV and atom, with root-mean-square velocities of 4.77 and 6.38 × 10⁵ m/s. With one relaxation time, the current's spin polarisation is 37%, in favour of the minority spin."]}, "run_times": {"this_property": ["r²SCAN single point with band energies, 2 runs (6 atoms, 1,024 k-points, spin-polarised): 13 s (bands at 35 k-points) and 16 s (bands at 72 k-points) on 4 vCPUs (AMD EPYC).", "r²SCAN single point with band energies (6 atoms, 1,024 k-points, bands at 320 k-points, spin-polarised): 15 s on 16 vCPUs (AMD EPYC).", "BoltzTraP2, band interpolation and Boltzmann transport, 2 runs (6 atoms): 8 s (8 bands, 35 irreducible k-points) and 9 s (10 bands, 72 irreducible k-points) on 4 vCPUs (AMD EPYC).", "Together these used 7.1 vCPU-minutes."]}}